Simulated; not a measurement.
{"formula": "CsPu(SO4)2", "space_group": "R-3", "property": "relaxed structure and formation energy", "method": {"name": "r²SCAN+U (U = 1 eV on Pu)", "program": "dft", "known_error": "On 18 oxides and halides of Np and Pu in our tests, each left out of the fit of its elements' energies, it missed measured formation enthalpies by 0.04 eV per atom on average, but, partly against estimated enthalpies, it put some halides 0.05 to 0.27 too low."}, "notes": ["A learned potential took the relaxation's first steps, and DFT finished it. No distortion of lower symmetry was looked for, except any that an order of spins or orbitals brings, so the crystal may be unstable against one.", "The values with spin–orbit coupling rest on a further run, with no atom moved and the spins started along c. All the others leave it out.", "The hull is built from a list of measured and predicted phases of these elements, in the same method. Most of those were relaxed by a learned potential and then loosely by DFT, which in a few left the potential's cell as it was.", "The energies of the metals with a U, and of O₂, F₂ and Cl₂, each have a shift that is fitted to measured formation enthalpies.", "The density takes Pu's mass number as 244.", "A label such as O1 counts that element's sites, in the structure's order.", "The formation energy is relative to bcc Cs, Pu's fitted energy, orthorhombic S₈ and O₂'s fitted energy.", "Our list of phases has no other structure of this formula, so none was compared.", "The moments on plutonium are the spins alone, without the orbital moment, which opposes the spin and is usually as large or larger. The real moments on plutonium, and their order, may be quite different, or they may vanish. With five 5f electrons plutonium's real moment is about 1 μB at most, and with six it is zero, so a larger spin here doesn't mean a larger real moment.", "Plutonium has no stable isotope, so this crystal is radioactive.", "The formation energy isn't corrected for spin–orbit coupling.", "In our tests on NpO₂ and PuO₂, the gap in r²SCAN+U was 0.9 to 1.4 eV too narrow (against the measured gaps in McCleskey et al., J. Appl. Phys. 113, 013515, 2013).", "With spin–orbit coupling a gap in r²SCAN+U is usually too narrow, so it needn't be nearer the real one than the gap without.", "r²SCAN+U can choose the wrong magnetic order, or give one to a crystal that really has none."], "caution": "Some of these results are doubtful; see the notes after them.", "values": {"formation_energy_eV_per_atom": -2.261, "energy_above_hull_meV_per_atom": 0, "band_gap_eV": 2.1, "gap_is_direct": true, "least_direct_gap_eV": 2.1, "density_g_per_cm3": 4.54, "volume_Å3_per_atom": 17.34, "magnetic_order": "ferromagnetic", "kind_of_order_is_decided_in_this_method": false, "net_moment_μB_per_formula_unit": 5.0, "band_gap_with_spin_orbit_eV": 1.93, "dimensions_of_bonding": 3, "is_polar": false, "nearest_neighbours_Å": {"S–O": 1.45, "Pu–O": 2.37, "Cs–O": 3.18}, "neighbours": {"Cs": "12 O (6 at 3.18 and 6 at 3.56 Å)", "Pu": "6 O at 2.37 Å [PuO₆ octahedron]", "S": "4 O (1 at 1.45 and 3 at 1.49 Å)", "O1": "1 S at 1.45 Å and 3 Cs at 3.18 Å", "O2": "1 S at 1.49 Å, 1 Pu at 2.37 Å and 1 Cs at 3.56 Å"}, "shortest_distances_of_other_pairs_Å": {"Cs–S": 3.88}, "lowest_mixture_of_other_formulas": [{"formula": "Pu2(SO4)3", "space_group": "C2/c", "share_of_atoms": 0.708, "formation_energy_eV_per_atom": -2.27, "structure_is_by_analogy": true}, {"formula": "Cs2SO4", "space_group": "Pnma", "share_of_atoms": 0.292, "formation_energy_eV_per_atom": -2.128, "structure_is_from": "the Materials Project"}], "energy_above_that_mixture_meV_per_atom": -33}, "structure": {"cell": {"a": 5.239, "c": 26.259}, "sites": [["Cs", "3a", 0, 0, 0], ["Pu", "3b", 0, 0, 0.5], ["S", "6c", 0, 0, 0.2409], ["O", "6c", 0, 0, 0.2961], ["O", "18f", 0.0127, 0.2725, 0.2208]], "relaxed_in": "r²SCAN+U (U = 1 eV on Pu)", "before_relaxation": {"source": "a calculated one from the Alexandria database", "space_group": "R-3", "cell": {"a": 5.361, "c": 26.695}, "sites": [["Cs", "3a", 0, 0, 0], ["Pu", "3b", 0, 0, 0.5], ["S", "6c", 0, 0, 0.2395], ["O", "6c", 0, 0, 0.2942], ["O", "18f", 0.0331, 0.2773, 0.2196]]}}, "notes_on_the_results": {"notes": ["The lowest orders that were compared lie within 1 meV per magnetic atom of each other, so in this method the crystal would order only below about 10 K, if at all, unless other pairs of spins couple more strongly.", "Through its 6 O, Pu shares corners with 6 S. Through its 4 O, S shares corners with 3 Pu. That count leaves out Cs.", "The magnetic order is undecided, since the lowest states are too close to rank with confidence.", "The gap depends on the order: in r²SCAN+U and on the same k-points, another state, with opposed spins and no net moment, has a gap that is 0.06 eV wider.", "An order of the f orbitals strains the crystal by up to 1.6% and shifts atoms by up to 0.09 Å, which is averaged out in the structure that is given. Before that averaging, Pu has 6 O (2 at 2.36, 2 at 2.37 and 2 at 2.39 Å).", "Occupations of the f shells' natural orbitals, out of 1 for each spin, with U = 1 eV on Pu: Pu, majority 1.00, 0.99 × 4, 0.06 × 2 and minority 0.04 × 2, 0.03, 0.01 × 3, 0.00. These 5f orbitals are found without spin–orbit coupling, which would mix them, so the real states are combinations of them.", "The electrons with a U may settle in several states, and this is the lowest that a search found in this cell. The orbitals with a U have less symmetry than the starting structure, and the atoms were free to follow. An order of f orbitals can distort a crystal far more here than it really does.", "The band gap is direct, at the zone-boundary point k = (0.5, 0, 0.5). Both edges of the gap belong to the majority spin. The valence bands are as high at Γ, to within 0.01 eV. Here k is in the reciprocal axes of the conventional cell."]}, "run_times": {"relaxation_and_ground_state": ["The learned potential PET-OMat, first guess at the structure, which DFT may not use (12 atoms): 12 s on 4 vCPUs (AMD EPYC).", "r²SCAN+U single point, 11 runs (12 atoms, spin-polarised): from 31 s (24 k-points, light settings) to 9.0 min (60 k-points) on 4 vCPUs (Intel Xeon), summing to 32 min.", "r²SCAN+U single point, 8 runs (24 atoms, spin-polarised): from 11 s (16 k-points, light settings) to 5.5 min (96 k-points) on 16 vCPUs, summing to 9.1 min.", "r²SCAN+U search for the lowest filling of the orbitals, 3 runs (12 atoms, spin-polarised, light settings): from 42 s (18 k-points) to 3.0 min (16 k-points) on 4 vCPUs (Intel Xeon), summing to 5.7 min.", "r²SCAN+U relaxation, 5 runs (12 atoms, spin-polarised): from 91 s (60 k-points, 14 steps) to 5.8 min (60 k-points, 20 steps) on 16 vCPUs, summing to 18 min.", "r²SCAN+U single point with band energies, 2 runs (12 atoms, 192 k-points, spin-polarised): 23 s (bands at 22 k-points) and 91 s (bands at 132 k-points) on 16 vCPUs.", "r²SCAN+U single point with band energies (12 atoms, 32 k-points, bands at 16 k-points, spin-polarised): 51 s on 4 vCPUs (Intel Xeon).", "r²SCAN+U+SOC single point with band energies, 2 runs (12 atoms, 32 k-points): 38 s (bands at 16 k-points) and 9.2 min (with a search for the band edges over many further k-points) on 16 vCPUs.", "Together these used 13 vCPU-hours."]}}